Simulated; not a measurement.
{"title": "Ordered monolayers of R–SO₃H (R = octyl) on bare monoclinic WO₃(001)", "method": "Plane-wave PAW DFT in VASP 6.6.1, at 0 K with no vibrations. rev-vdW-DF2 relaxed the structures, and r²SCAN+rVV10, optB88-vdW and BEEF-vdW are single points on those. The three vdW-DFs use VASP's recommended PAW datasets at 500 eV, and r²SCAN+rVV10 harder ones at 600 eV. The single points have real-space projectors, a dipole correction and on a metal a finer mesh of k-points than the relaxations. Smearing is Gaussian, of 0.15 eV on a metal and otherwise 0.03, and energies are extrapolated to none. At each density, rigid molecules with extended chains were packed from random starts, the learned potential PET-MAD-S with D3 relaxed and varied the best of those, and DFT relaxed the lowest few. The free molecule is the lowest of up to four conformers, with its chain extended. A second search on the potential began from the lowest arrangements of the heads and their protons that it had found with ethyl tails.", "known_errors": "This kind of calculation missed our marks against measured monolayers, each of which was compared at its measured density, or else at the one with the lowest energy per molecule. For 33 layers the change of work function was off by 0.5 to 0.6 eV (69 to 87%, by the functional), mostly too negative, which is about as poor as guessing one value. Only 8 of those were measured from a clean face, and there rev-vdW-DF2 was off by 0.4 eV (56%). The tilts of 22 were off by 23° (109%), mostly too large. The thicknesses of 13 were off by 18%, and the densities of 18 by 19%, both mostly too small. The energies are unchecked. A second, harder search of 55 random layers found a packing over 0.1 eV lower for 3 of them, by up to 0.3 eV (16%). It moved their changes of work function, which depend strongly on the packing, by about 0.14 eV (12%) on average, and by up to 1.6 eV. Finer k-points moved 16 layers' energies by at most 0.02 eV (0.3% on average). The layer is a perfect crystal with at most three molecules in its cell, on a flat face. So small a cell can space the heads unevenly, which overstates a layer's crowding. A real layer has disordered chains, domains and pinholes, and may rebuild the face, as thiolates do on Cu, Ag and Au by binding adatoms. The search started from the stated form of the head, with acidic protons free to move, so another form may be lower. No barrier to forming the layer, or to its falling apart, was calculated. The energies leave out the entropy that a gas loses on binding, and any solvent, so they don't by themselves say which density forms. ", "face": {"name": "bare monoclinic WO₃(001)", "made": "The slab was cut from the bulk crystal, with 4 layers of octahedra, of which the lowest 2 are held. Half of the outer W keep their upright O. Its back is bare and relaxed. It keeps the lattice constants of r²SCAN+rVV10, and was relaxed again in each layer's own cell.", "caveat": "The crystal's relaxed lattice is up to 2.5% from the measured one (Acta Cryst. B 25, 1420), and the slab's W planes lie 3 to 4% further apart than in that relaxed crystal."}, "molecule": {"formula": "C₈H₁₈O₃S", "smiles": "OS(=O)(=O)CCCCCCCC", "R": "octyl"}, "equation": "R–SO₃H → RSO₃* + H*", "notation": "* marks what is on the face, and a negative energy is downhill from the clean face and the gas. The H* is on one of the face's anions. A tilt is from the face's normal, and the thickness runs from the clean face's highest atom to each molecule's highest, both other than H, and is averaged over the cell's molecules. The change of work function is that of the vacuum level over the face, against that under the slab. It leaves out band bending.", "layers": [{"molecules_per_nm²": 3.69, "area_per_molecule_Å²": 27.1, "molecules_in_the_cell": 2, "k_points": "2×2", "energy_of_the_equation_per_molecule_eV": {"rev-vdW-DF2": -1.85, "r²SCAN+rVV10": -1.96, "optB88-vdW": -2.26, "BEEF-vdW": -1.2}, "energy_per_area_in_rev-vdW-DF2_eV_per_nm²": -6.8, "change_of_work_function_eV": {"rev-vdW-DF2": -0.37, "r²SCAN+rVV10": -0.3, "optB88-vdW": -0.36, "BEEF-vdW": -0.27}, "tilt_of_each_tail_degrees": [46, 45], "thickness_Å": 8.3, "gauche_bonds_within_the_cell's_tails": 0, "each_molecule's_bonds_to_the_face_Å": ["O–W 2.11", "O–W 2.06"], "packings_relaxed_with_the_potential": 458, "DFT's_other_packings_above_it_eV_per_molecule": [0.01, 0.01]}, {"molecules_per_nm²": 1.84, "area_per_molecule_Å²": 54.2, "molecules_in_the_cell": 1, "k_points": "2×2", "energy_of_the_equation_per_molecule_eV": {"rev-vdW-DF2": -1.8, "r²SCAN+rVV10": -1.96, "optB88-vdW": -2.18, "BEEF-vdW": -1.34}, "energy_per_area_in_rev-vdW-DF2_eV_per_nm²": -3.3, "change_of_work_function_eV": {"rev-vdW-DF2": -0.75, "r²SCAN+rVV10": -0.75, "optB88-vdW": -0.75, "BEEF-vdW": -0.74}, "tilt_of_each_tail_degrees": [65], "thickness_Å": 5.1, "gauche_bonds_within_the_cell's_tails": 0, "each_molecule's_bonds_to_the_face_Å": ["O–W 2.24"], "packings_relaxed_with_the_potential": 240, "DFT's_other_packings_above_it_eV_per_molecule": [0.01, 0.01], "doubts": ["Some of these results are doubtful; see the notes after them."], "notes_on_the_results": {"doubts": ["Protons moved as it relaxed. In each cell the molecules have given none to the face, where by the equation they give 1. The values are of the relaxed structure."]}}], "between_the_densities": {"molecules_per_nm²_with_the_lowest_energy_per_molecule": {"rev-vdW-DF2": 3.69, "r²SCAN+rVV10": 3.69, "optB88-vdW": 3.69, "BEEF-vdW": 1.84}, "one_density_is_within_0.05_eV_of_the_lowest_in_every_method": false, "energy_of_each_added_molecule_eV": {"from 1.84 to 3.69 per nm²": {"rev-vdW-DF2": -1.9, "r²SCAN+rVV10": -2.0, "optB88-vdW": -2.3, "BEEF-vdW": -1.1}}, "note": "An added molecule's energy is a small difference between two layers, which magnifies their errors several times."}, "structure_of_one_layer": {"molecules_per_nm²": 3.69, "cell_Å": [[5.187, 5.208, 0.0], [-5.229, 5.208, 0.0], [0.0, 0.0, 48.0]], "atoms_Å": ["O -0.80 6.32 1.00 held", "O -1.10 1.44 1.01 held", "O 2.88 4.85 2.70 held", "O -2.56 7.49 2.78 held", "O -4.86 5.13 2.78 held", "W 4.05 6.33 2.66 held", "W -1.08 6.26 2.66 held", "O -2.29 4.81 2.75 held", "O 0.05 7.77 3.19 held", "W -3.74 3.76 3.41 held", "W 1.56 3.66 3.41 held", "O 0.37 5.11 3.17 held", "O 2.63 7.51 3.17 held", "O 0.11 2.53 3.24 held", "O 4.07 5.95 4.96 held", "O -1.42 6.23 4.98 held", "O 1.92 3.69 5.10 held", "O -3.69 4.07 5.10 held", "O 0.40 7.39 6.67 held", "O -2.21 2.54 6.73 held", "O 0.05 4.71 6.72 held", "W -1.01 6.20 6.66 held", "W -1.07 1.10 6.66 held", "O 0.46 2.13 6.73 held", "O 2.63 5.15 7.22 held", "W 1.60 3.62 7.29 held", "W -3.71 3.69 7.29 held", "O -0.02 9.96 7.22 held", "O -2.19 7.70 7.23 held", "O -2.53 5.11 7.28 held", "O -0.68 6.24 8.86 held", "O -0.98 1.37 8.87 held", "O 1.51 8.43 9.00", "O 1.17 3.59 9.01", "O 3.12 4.64 10.50", "O -2.58 7.26 10.58", "O -4.62 5.11 10.60", "W 4.25 6.13 10.60", "W -1.07 6.19 10.59", "O -2.04 4.59 10.61", "O 0.01 7.75 11.11", "W 1.60 8.72 11.13", "W 1.57 3.62 11.11", "O 0.54 5.16 11.12", "O 2.67 7.21 11.12", "O 0.09 2.49 11.19", "O 4.27 5.74 12.73", "O -1.39 6.13 12.73", "O 2.05 3.59 12.82", "O -3.52 3.91 12.87", "O 0.60 7.19 14.31", "O -1.91 2.46 14.42", "O 0.08 4.55 14.47", "W -0.99 6.25 14.47", "W 4.43 6.03 14.50", "O 0.73 1.94 14.38", "O 2.71 5.12 14.91", "W 1.61 3.63 14.86", "W 1.81 8.64 14.92", "O 0.14 9.70 14.95", "O -1.99 7.72 14.92", "O -2.44 5.03 15.07", "O 1.74 8.10 16.65", "O 1.36 3.41 16.66", "O 0.32 7.10 18.55", "S -0.88 6.53 17.92", "O -2.03 7.43 17.94", "O -0.48 6.12 16.51", "C -1.35 5.00 18.69", "C -1.95 5.17 20.08", "C -2.55 3.84 20.52", "C -3.26 3.89 21.88", "C -3.91 2.54 22.22", "C -4.61 2.50 23.57", "C -5.24 1.14 23.87", "C -5.93 1.07 25.23", "H -2.10 4.60 17.99", "H -0.46 4.35 18.66", "H -2.74 5.94 20.04", "H -1.18 5.51 20.79", "H -1.76 3.07 20.54", "H -3.29 3.52 19.76", "H -4.03 4.68 21.86", "H -2.54 4.17 22.67", "H -3.13 1.75 22.19", "H -4.63 2.29 21.42", "H -3.89 2.76 24.37", "H -5.40 3.29 23.61", "H -5.98 0.91 23.07", "H -4.46 0.36 23.80", "H -6.38 0.08 25.41", "H -5.21 1.26 26.05", "H -6.73 1.82 25.31", "O -0.80 1.31 16.51", "S -0.37 0.88 17.94", "O 0.62 -0.18 17.85", "O -0.00 2.05 18.71", "C -1.89 0.23 18.61", "C -1.70 -0.39 19.99", "C -3.04 -0.96 20.48", "C -2.95 -1.68 21.83", "C -4.28 -2.33 22.22", "C -4.26 -3.02 23.57", "C -5.59 -3.69 23.92", "C -5.59 -4.37 25.29", "H -2.59 1.08 18.64", "H -2.25 -0.50 17.88", "H -1.32 0.36 20.70", "H -0.95 -1.20 19.93", "H -3.43 -1.66 19.73", "H -3.77 -0.13 20.56", "H -2.63 -0.97 22.62", "H -2.16 -2.45 21.78", "H -4.56 -3.05 21.43", "H -5.07 -1.55 22.21", "H -3.46 -3.79 23.59", "H -4.00 -2.29 24.36", "H -6.40 -2.92 23.89", "H -5.85 -4.42 23.14", "H -6.55 -4.86 25.50", "H -4.80 -5.14 25.34", "H -5.40 -3.64 26.09", "H 1.17 7.79 17.45", "H 1.94 2.84 17.27"]}, "run_times": ["rev-vdW-DF2 relaxation of a molecule in VASP, with the learned potential PET-MAD-S choosing the steps, 2 runs (30 atoms): 287 to 395 s each on 32 vCPUs (AMD EPYC).", "single points of a molecule in VASP, in rev-vdW-DF2, optB88-vdW, BEEF-vdW (30 atoms): 355 s on 32 vCPUs (AMD EPYC).", "single points of a molecule in VASP, in r²SCAN+rVV10 (30 atoms): 346 s on 32 vCPUs (AMD EPYC).", "search over packings with the learned potential PET-MAD-S and D3, 6 runs (88 to 124 atoms): 602 to 1,213 s each on 32 vCPUs (AMD EPYC, Intel Xeon).", "rev-vdW-DF2 relaxation in VASP, with the learned potential PET-MAD-S choosing the steps, 9 runs (64 to 124 atoms): 1,172 to 4,014 s each on 32 vCPUs (AMD EPYC, Intel Xeon).", "single points in VASP, in rev-vdW-DF2, optB88-vdW, BEEF-vdW, 3 runs (64 to 124 atoms): 596 to 780 s each on 32 vCPUs (AMD EPYC).", "single points in VASP, in r²SCAN+rVV10, 3 runs (64 to 124 atoms): 817 to 1,001 s each on 32 vCPUs (AMD EPYC, Intel Xeon).", "single points in VASP, in rev-vdW-DF2, with spin, 2 runs (94 to 124 atoms): 415 to 478 s each on 32 vCPUs (AMD EPYC).", "search over packings with the learned potential PET-MAD-S and D3, 6 runs (76 to 94 atoms): 500 to 1,184 s each on 16 vCPUs (AMD EPYC)."]}